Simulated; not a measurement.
{"material": "ZrO2 with Al on 6.25% of the cation sites and compensating vacancies on 1.56% of the O sites, as a (001) film at 0% biaxial strain", "series": ["Fluorite oxides with 2 Al on cation sites and 1 anion vacancy, in a cell of 32 formula units, as a (001) film at 0% strain: the host changes", "ZrO2 with 2 X on cation sites and 1 anion vacancy, in a cell of 32 formula units, as a (001) film at 0% strain: the element X changes", "ZrO2 with 2n Al on cation sites and n anion vacancies, in a cell of 32 formula units, as a (001) film at 0% strain: the number n changes", "ZrO2 with 2 Al on cation sites and 1 anion vacancy, in a cell of 32 formula units, as a (001) film: the strain changes"], "method": "Plane-wave PAW DFT in our DFT code, with static nuclei, in a neutral periodic cell of 32 formula units, Zr30Al2O63. Structures were searched with the learned potential PET-MAD, which also proposed the steps, and relaxed on r²SCAN+rVV10's forces at the k-point (¼, ¼, ¼). Values in r²SCAN, PBEsol and LDA are each relaxed again in that functional, on its own lattice, and HSE06's are single points on the r²SCAN+rVV10 structures. Energies, gaps and charges are taken on four k-points that include Γ, after a search for lower electronic states, which also tries spin in the main method, and in the others if the gap is narrow. A gap is between the last filled and the first empty level there, a defect's included. The smooth cutoff is centred at 570 eV, or 510 eV in HSE06. The film is a bulk cell with no surfaces, whose plane is held at this strain from the same composition's stress-free polar phase (positive is tensile). It can stretch and shear out of that plane. The polar phase's long axis is a, its polar and spacer layers alternate along b, and its polar axis is c. Space groups are those of the pure oxides. Each phase was tested for a plateau by relaxing its atoms further, towards 0.001 eV/Å, and then its cell if they moved, and any fall of over 0.5 meV per formula unit was kept. The cations are in one fixed quasi-random arrangement. VASP 6.6.1 repeated the r²SCAN+rVV10 points at (¼, ¼, ¼) and 600 eV. Coordinations are Hoppe's effective ones, with their weighted bond lengths. PET-MAD tried each compensating vacancy or guest anion on each site in turn, separately in each stress-free phase. The search for the tetragonal phase leans against forms in which Hf and Zr lose their eighth bond, and of two searches for a sevenfold phase, one that keeps it whole is preferred to one that half collapses. Each rival phase is clamped to the same plane, in the lowest of the orientations that fit it best. The polar phase has the film's named orientation, and is listed again in its own lowest one, which is the fair match for its rivals. Lattices are in the first one's axes. The orientations that are tried follow the pure phase's shape and symmetry, so with dopants or vacancies an untried one can lie lower. The other methods keep the main one's orientations, which needn't be their lowest, as the functionals differ in how far they favour a denser one. A phase that wasn't found may last in an orientation that fits less well. Two cells' levels are lined up by the mean electrostatic potential at their O atoms. There is no vibrational, surface or interface energy.", "known_errors": ["The checks against measurements give mean differences, for r²SCAN+rVV10 unless another method is named. Our marks were set beforehand. A value's is in brackets, and changes between compositions or stresses have to be within 50% of their size, with 80% going the right way.", "The polar phase's lattice constants, against measured ones of HfO2 with Ce, Y or Zr and of ZrO2: 0.6% off on 16 values (mark 1%). This met our marks.", "The HSE06 gap, against a film of Hf0.5Zr0.5O2: 6% too high on 1 value (mark 10%). This met our marks.", "The tetragonal phase's energy over the monoclinic's at 0 K, against the heats of that change in hot HfO2 and ZrO2: 28% too high on 2 values (mark 30%); the change is 98% off. This missed our marks.", "Whether the dopants with which one lab found a high remanent polarisation (Y, La, Sr, Ba, Nd, Sm and Er) favour polar over monoclinic HfO2, at 6.25%, more than those with a low one (Al, Ga, In, Mg, Co and Ni): 42 of 42 pairs go the right way. This met our marks. The order within either group wasn't tested.", "Which way HfO2's phases move with more Y, Sr, Ba, Mg or Ce, against experiment: 5 of 6 go the right way. This met our marks. The wrong one is Mg's.", "Other dopants weren't checked, nor the effects of vacancies or strain.", "VASP's r²SCAN+rVV10 differs by 6% on 23 energies (of 36 meV per formula unit on average).", "In undoped crystals, on 33 energies (of 47 meV per formula unit on average), the differences from the RPA are 6% for r²SCAN+rVV10, 33% for r²SCAN, 13% for PBEsol, 35% for LDA and 50% for HSE06.", "A doped cell's stress-free phases are searched twice, the second time harder. So a lower form may remain.", "Another quasi-random arrangement of the dopants changed 84 energies between phases by 24% on average, and 28 meV per formula unit at most."], "energy_over_the_polar_phase_meV_per_formula_unit": {"monoclinic (P2₁/c)": {"r²SCAN+rVV10": -18.2, "r²SCAN": -31.0, "PBEsol": -36.5, "LDA": -23.8, "HSE06": -43.5, "r²SCAN+rVV10 in VASP": -18.5, "methods_agree_on_the_sign": "yes"}, "antipolar orthorhombic (Pbca)": {"r²SCAN+rVV10": 9.1, "r²SCAN": 14.7, "PBEsol": 8.4, "LDA": 6.1, "HSE06": 17.2, "r²SCAN+rVV10 in VASP": 9.8, "methods_agree_on_the_sign": "yes"}, "tetragonal (P4₂/nmc)": {"r²SCAN+rVV10": -0.5, "r²SCAN": 1.1, "PBEsol": 1.9, "LDA": -6.9, "HSE06": 2.8, "r²SCAN+rVV10 in VASP": -0.4, "methods_agree_on_the_sign": "no"}, "best-oriented polar": {"r²SCAN+rVV10": 0.0, "r²SCAN": 0.0, "PBEsol": 0.0, "LDA": 0.0, "HSE06": 0.0, "r²SCAN+rVV10 in VASP": 0.0, "methods_agree_on_the_sign": "too close to tell"}}, "lowest_of_these": {"r²SCAN+rVV10": "monoclinic", "r²SCAN": "monoclinic", "PBEsol": "monoclinic", "LDA": "monoclinic", "HSE06": "monoclinic", "r²SCAN+rVV10 in VASP": "monoclinic"}, "changes": {"from": "ZrO2 with Al on 6.25% of the cation sites and compensating vacancies on 1.56% of the O sites, stress-free", "the monoclinic (P2₁/c) phase's energy over that of the polar phase in the film's named orientation, in meV per formula unit": {"r²SCAN+rVV10": 8.8, "r²SCAN": 12.3, "PBEsol": 8.8, "LDA": 6.9, "HSE06": 14.7, "methods_agree_on_the_sign": "yes"}, "the antipolar orthorhombic (Pbca) phase's energy over that of the polar phase in the film's named orientation, in meV per formula unit": {"r²SCAN+rVV10": 0.7, "r²SCAN": 1.7, "PBEsol": 0.5, "LDA": 0.1, "HSE06": 1.5, "methods_agree_on_the_sign": "too close to tell"}, "the tetragonal (P4₂/nmc) phase's energy over that of the polar phase in the film's named orientation, in meV per formula unit": {"r²SCAN+rVV10": 1.4, "r²SCAN": -0.6, "PBEsol": 1.9, "LDA": 7.1, "HSE06": -1.0, "methods_agree_on_the_sign": "too close to tell"}, "the polar phase's gap, in eV": {"r²SCAN+rVV10": 0.0, "r²SCAN": 0.0, "PBEsol": -0.01, "LDA": 0.0, "HSE06": -0.01, "methods_agree_on_the_sign": "too close to tell"}, "the polar phase's last filled and first empty levels, in eV": {"HSE06": [0.0, 0.0]}}, "phases": {"polar orthorhombic (Pca2₁)": {"search": "PET-MAD relaxed 17 starts, of which 17 kept this phase, and r²SCAN+rVV10 refined 1.", "r²SCAN+rVV10": {"a_b_c_A": [5.257, 5.044, 5.07], "angles_deg": [90.5, 90.2, 90.0], "volume_per_cation_site_A3": 33.6, "by_element": {"Al": {"coordination": 5.0, "bond_A": 1.894, "bader_charge_e": 2.59}, "Zr": {"coordination": 6.5, "bond_A": 2.137, "bader_charge_e": 2.69}, "O": {"coordination": 3.2, "bond_A": 2.118, "bader_charge_e": -1.36}}, "mean_anion_shifts_from_fluorite_A": {"tetragonal_along_a": 0.353, "polar_along_c": 0.223, "antipolar_along_c": 0.232}, "mean_stress_in_the_plane_GPa": 0.0, "rms_shift_from_the_pure_phase_A": 0.18}, "r²SCAN": {"a_b_c_A": [5.276, 5.054, 5.082], "angles_deg": [90.5, 90.1, 90.0]}, "PBEsol": {"a_b_c_A": [5.241, 5.033, 5.058], "angles_deg": [90.5, 90.3, 90.0]}, "LDA": {"a_b_c_A": [5.19, 5.0, 5.018], "angles_deg": [90.4, 90.6, 90.0]}, "gap_eV": {"r²SCAN+rVV10": 4.04, "r²SCAN": 4.06, "PBEsol": 3.58, "LDA": 3.6, "HSE06": 5.15}, "lowest_sites_found": [{"what": "anion vacancy", "bonded_sites": ["Al", "Zr", "Zr"], "nearest_dopant_A": 2.1}]}, "monoclinic (P2₁/c)": {"search": "PET-MAD relaxed 20 starts, of which 20 kept this phase, and r²SCAN+rVV10 refined 4.", "r²SCAN+rVV10": {"a_b_c_A": [5.257, 5.044, 5.281], "angles_deg": [98.6, 90.5, 90.0], "volume_per_cation_site_A3": 34.6, "by_element": {"Al": {"coordination": 5.2, "bond_A": 1.924, "bader_charge_e": 2.59}, "Zr": {"coordination": 6.6, "bond_A": 2.133, "bader_charge_e": 2.68}, "O": {"coordination": 3.3, "bond_A": 2.119, "bader_charge_e": -1.36}}, "mean_stress_in_the_plane_GPa": -0.2}, "r²SCAN": {"a_b_c_A": [5.276, 5.054, 5.308], "angles_deg": [98.8, 90.6, 90.0]}, "PBEsol": {"a_b_c_A": [5.241, 5.033, 5.284], "angles_deg": [98.9, 90.5, 90.0]}, "LDA": {"a_b_c_A": [5.19, 5.0, 5.233], "angles_deg": [98.9, 90.4, 90.0]}, "gap_eV": {"r²SCAN+rVV10": 4.11, "r²SCAN": 4.12, "PBEsol": 3.57, "LDA": 3.57, "HSE06": 5.19}, "last_filled_and_first_empty_levels'_shifts_from_the_polar_phase_eV": {"HSE06": [-0.03, 0.01]}, "lowest_sites_found": [{"what": "anion vacancy", "bonded_sites": ["Al", "Zr", "Zr"], "nearest_dopant_A": 2.1}]}, "antipolar orthorhombic (Pbca)": {"search": "PET-MAD relaxed 18 starts, of which 18 kept this phase, and r²SCAN+rVV10 refined 2.", "r²SCAN+rVV10": {"a_b_c_A": [5.257, 5.044, 5.019], "angles_deg": [89.4, 89.6, 90.0], "volume_per_cation_site_A3": 33.27, "by_element": {"Al": {"coordination": 4.8, "bond_A": 1.905, "bader_charge_e": 2.59}, "Zr": {"coordination": 6.7, "bond_A": 2.143, "bader_charge_e": 2.69}, "O": {"coordination": 3.3, "bond_A": 2.123, "bader_charge_e": -1.36}}, "mean_stress_in_the_plane_GPa": -0.2}, "r²SCAN": {"a_b_c_A": [5.276, 5.054, 5.029], "angles_deg": [89.4, 89.6, 90.0]}, "PBEsol": {"a_b_c_A": [5.241, 5.033, 5.01], "angles_deg": [89.5, 89.5, 90.0]}, "LDA": {"a_b_c_A": [5.19, 5.0, 4.978], "angles_deg": [89.4, 89.6, 90.0]}, "gap_eV": {"r²SCAN+rVV10": 4.13, "r²SCAN": 4.14, "PBEsol": 3.62, "LDA": 3.65, "HSE06": 5.27}, "last_filled_and_first_empty_levels'_shifts_from_the_polar_phase_eV": {"HSE06": [-0.02, 0.09]}, "lowest_sites_found": [{"what": "anion vacancy", "bonded_sites": ["Al", "Zr", "Zr"], "nearest_dopant_A": 2.1}]}, "tetragonal (P4₂/nmc)": {"search": "PET-MAD relaxed 17 starts, of which 17 kept this phase, and r²SCAN+rVV10 refined 2.", "r²SCAN+rVV10": {"a_b_c_A": [5.257, 5.044, 5.065], "angles_deg": [89.5, 87.9, 90.0], "volume_per_cation_site_A3": 33.55, "by_element": {"Al": {"coordination": 4.0, "bond_A": 1.813, "bader_charge_e": 2.59}, "Zr": {"coordination": 6.3, "bond_A": 2.138, "bader_charge_e": 2.69}, "O": {"coordination": 3.1, "bond_A": 2.111, "bader_charge_e": -1.36}}, "mean_stress_in_the_plane_GPa": 0.6, "rms_shift_from_the_pure_phase_A": 0.19, "share_of_Hf_and_Zr_with_eight_bonds_of_those_that_vacancies_allow": 0.84}, "r²SCAN": {"a_b_c_A": [5.276, 5.054, 5.081], "angles_deg": [89.6, 87.1, 90.0]}, "PBEsol": {"a_b_c_A": [5.241, 5.033, 5.056], "angles_deg": [89.4, 87.6, 90.0]}, "LDA": {"a_b_c_A": [5.19, 5.0, 5.01], "angles_deg": [89.5, 88.4, 90.0]}, "gap_eV": {"r²SCAN+rVV10": 4.24, "r²SCAN": 4.24, "PBEsol": 3.81, "LDA": 3.85, "HSE06": 5.36}, "last_filled_and_first_empty_levels'_shifts_from_the_polar_phase_eV": {"HSE06": [-0.14, 0.07]}, "lowest_sites_found": [{"what": "anion vacancy", "bonded_sites": ["Al", "Zr", "Zr", "Zr"], "nearest_dopant_A": 2.4}]}, "best-oriented polar": {"search": "PET-MAD relaxed 18 starts, of which 18 kept this phase, and r²SCAN+rVV10 refined 2.", "r²SCAN+rVV10": {"a_b_c_A": [5.257, 5.044, 5.07], "angles_deg": [90.5, 90.2, 90.0], "volume_per_cation_site_A3": 33.6, "by_element": {"Al": {"coordination": 5.0, "bond_A": 1.894, "bader_charge_e": 2.59}, "Zr": {"coordination": 6.5, "bond_A": 2.137, "bader_charge_e": 2.69}, "O": {"coordination": 3.2, "bond_A": 2.118, "bader_charge_e": -1.36}}, "mean_stress_in_the_plane_GPa": 0.0}, "r²SCAN": {"a_b_c_A": [5.276, 5.054, 5.082], "angles_deg": [90.5, 90.1, 90.0]}, "PBEsol": {"a_b_c_A": [5.241, 5.033, 5.058], "angles_deg": [90.5, 90.3, 90.0]}, "LDA": {"a_b_c_A": [5.19, 5.0, 5.018], "angles_deg": [90.4, 90.6, 90.0]}, "gap_eV": {"r²SCAN+rVV10": 4.04, "r²SCAN": 4.06, "PBEsol": 3.58, "LDA": 3.59, "HSE06": 5.15}, "last_filled_and_first_empty_levels'_shifts_from_the_polar_phase_eV": {"HSE06": [0.0, 0.0]}}, "non-polar orthorhombic (Pbcn)": {"not_found": "It wasn't found without stress, so it wasn't tried as a film."}}, "r²SCAN+rVV10_structure_of_the_polar_phase": {"cell_A": [[10.513, 0.0, 0.0], [0.0, 10.088, 0.0], [-0.037, -0.081, 10.139]], "fractional_positions": {"Al": "0.0008 0.0005 0.0065; 0.2177 0.4947 0.2693", "Zr": "0.0138 0.0055 0.5009; 0.9883 0.2372 0.2443; 0.9860 0.2326 0.7595; 0.0225 0.5083 0.0057; 0.0106 0.5019 0.5026; 0.0004 0.7493 0.2504; 0.9828 0.7458 0.7495; 0.2354 0.0099 0.2425; 0.2427 0.0099 0.7466; 0.2658 0.2594 0.0190; 0.2636 0.2415 0.4992; 0.2326 0.5092 0.7455; 0.2706 0.7297 0.0149; 0.2602 0.7321 0.4859; 0.5063 0.0104 0.9977; 0.5133 0.0075 0.4960; 0.4884 0.2514 0.2524; 0.4817 0.2474 0.7515; 0.5239 0.5127 0.9947; 0.5130 0.5075 0.4944; 0.4926 0.7443 0.2498; 0.4768 0.7427 0.7421; 0.7364 0.0089 0.2436; 0.7302 0.0073 0.7491; 0.7630 0.2437 0.9986; 0.7664 0.2403 0.4991; 0.7432 0.5075 0.2491; 0.7360 0.5109 0.7452; 0.7716 0.7490 0.9986; 0.7632 0.7411 0.4958", "O": "0.1385 0.1458 0.1289; 0.1144 0.1357 0.3783; 0.1383 0.1434 0.6317; 0.0964 0.0852 0.8815; 0.0757 0.4029 0.1792; 0.1820 0.4036 0.4258; 0.0660 0.4043 0.6799; 0.1815 0.4063 0.9187; 0.1597 0.6222 0.1388; 0.1100 0.6281 0.3747; 0.1323 0.6415 0.6250; 0.1180 0.6584 0.8843; 0.0885 0.8916 0.1226; 0.1656 0.8868 0.3917; 0.0754 0.9027 0.6698; 0.3889 0.1188 0.1284; 0.3624 0.1019 0.3765; 0.3850 0.1058 0.6285; 0.3493 0.1233 0.8796; 0.3202 0.3627 0.1875; 0.4353 0.3343 0.4344; 0.3177 0.3451 0.6750; 0.4343 0.3478 0.9310; 0.4098 0.6289 0.1092; 0.3554 0.5968 0.3575; 0.3814 0.6067 0.6162; 0.3660 0.6087 0.8698; 0.3317 0.8540 0.1672; 0.4267 0.8376 0.4229; 0.3141 0.8435 0.6591; 0.3887 0.8678 0.9029; 0.6373 0.1440 0.1236; 0.6149 0.1414 0.3733; 0.6342 0.1430 0.6243; 0.6018 0.1409 0.8756; 0.5745 0.4101 0.1737; 0.6822 0.4060 0.4251; 0.5671 0.4116 0.6770; 0.6882 0.4107 0.9216; 0.6531 0.6418 0.1238; 0.6149 0.6389 0.3722; 0.6313 0.6444 0.6207; 0.6143 0.6508 0.8713; 0.5733 0.9057 0.1656; 0.6758 0.9032 0.4174; 0.5644 0.9066 0.6715; 0.6697 0.9057 0.9231; 0.8934 0.0975 0.1128; 0.8649 0.1040 0.3708; 0.8871 0.1049 0.6230; 0.8464 0.1208 0.8659; 0.8233 0.3387 0.1759; 0.9319 0.3379 0.4233; 0.8213 0.3424 0.6757; 0.9404 0.3389 0.9338; 0.9021 0.6134 0.1280; 0.8654 0.6074 0.3761; 0.8823 0.6081 0.6255; 0.8677 0.6109 0.8768; 0.8297 0.8451 0.1761; 0.9292 0.8429 0.4228; 0.8177 0.8440 0.6711; 0.9293 0.8619 0.9176"}}, "run_times": ["one phase's search with PET-MAD, and its r²SCAN+rVV10 relaxations in our DFT code, 10 runs (95 atoms): 533 to 2,902 s each on 4 vCPUs (AMD EPYC).", "tighter r²SCAN+rVV10 relaxations of the phases in our DFT code, 6 runs (95 atoms): 39 to 118 s each on 8 vCPUs (AMD EPYC, Intel Xeon).", "one phase's r²SCAN+rVV10 relaxations in our DFT code as a clamped film, with starts and steps from PET-MAD, 5 runs (95 atoms): 148 to 513 s each on 8 vCPUs (AMD EPYC, AMD EPYC 9755, Intel Xeon).", "r²SCAN+rVV10 single points in our DFT code, with a search for lower electronic states and Bader charges (95 atoms): 1,893 s on 8 vCPUs (Intel Xeon).", "the phases, bands and saddle relaxed again in r²SCAN, in our DFT code, with steps from PET-MAD (95 atoms): 1,789 s on 8 vCPUs (Intel Xeon).", "tighter r²SCAN relaxations of the phases in our DFT code (95 atoms): 619 s on 8 vCPUs (Intel Xeon).", "r²SCAN single points in our DFT code, with a search for lower electronic states (95 atoms): 517 s on 8 vCPUs (AMD EPYC).", "the phases, bands and saddle relaxed again in PBEsol, in our DFT code, with steps from PET-MAD (95 atoms): 949 s on 8 vCPUs (Intel Xeon).", "tighter PBEsol relaxations of the phases in our DFT code (95 atoms): 323 s on 8 vCPUs (Intel Xeon).", "PBEsol single points in our DFT code, with a search for lower electronic states (95 atoms): 103 s on 8 vCPUs (AMD EPYC).", "the phases, bands and saddle relaxed again in LDA, in our DFT code, with steps from PET-MAD (95 atoms): 766 s on 8 vCPUs (Intel Xeon).", "tighter LDA relaxations of the phases in our DFT code (95 atoms): 404 s on 8 vCPUs (Intel Xeon).", "LDA single points in our DFT code, with a search for lower electronic states (95 atoms): 78 s on 8 vCPUs (AMD EPYC).", "HSE06 single points in our DFT code, with a search for lower electronic states (95 atoms): 1,450 s on 16 vCPUs (AMD EPYC).", "HSE06 single points in our DFT code, with a search for lower electronic states (95 atoms): 13 s on one H100."]}